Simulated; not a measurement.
{"formula": "ScAlO3", "space_group": "Pnma", "property": "point defect", "of": {"defect": "Si on Al's site"}, "method": {"name": "DD-RSH-CAM supercell at one k-point, with the atoms held where r²SCAN left them after a search in PBEsol, and corrected for its size", "program": "VASP 6.6.1, with our DFT code for the band gap and the permittivities, and pydefect 0.10.1 for the correction", "known_error": "Seventeen donors' levels were 0.19 eV from measured ones on average, but the six deeper than 0.1 eV were 0.4 off and the worst 1.7."}, "notes": ["Charges from +1 to −1 were calculated, in a supercell of 80 atoms whose images lie 9.9 Å apart. There, at one mean-value k-point, away from Γ, VASP relaxed nine defect structures with PBEsol, and then, with r²SCAN, the best at each charge that the defect held. A relaxation stops, often at its first step in the second functional, once it is predicted to gain under 4 meV more in the first or 8 meV in the second, and that gain is counted. One that runs out of steps may have up to 50 meV left. The size correction (after Kumagai and Oba) uses a static permittivity of 16 to 20 by axis.", "Only the nearest neighbours are listed, so longer bonds may be left out.", "The remaining notes are on the crystal's structure and ground state.", "The gap in r²SCAN is typically 20 to 30% too narrow, by our tests."], "caution": "Some of these results are doubtful; see the notes after them.", "values": {"host_band_gap_eV": 8.24, "stable_charges": [1, 0, -1], "further_charges_may_be_stable": true, "transition_levels": [{"charges": "+1/0", "above_valence_band_eV": 7.34, "below_conduction_band_eV": 0.9}, {"charges": "0/-1", "above_valence_band_eV": 8.06, "below_conduction_band_eV": 0.18}]}, "structure": {"cell": {"a": 5.223, "b": 7.211, "c": 4.929}, "sites": [["Sc", "4c", 0.0695, 0.25, 0.4784], ["Al", "4a", 0, 0, 0], ["O", "4c", 0.4555, 0.25, 0.6208], ["O", "8d", 0.1947, 0.5617, 0.6915]], "relaxed_in": "r²SCAN", "starting_structure": "a measured one from the Crystallography Open Database"}, "ground_state": {"method": "r²SCAN", "program": "our DFT code", "energy_above_hull_meV_per_atom": 15, "magnetic_order": "none"}, "notes_on_the_results": {"notes": ["VASP then ran DD-RSH-CAM on three of the defect's structures and on the perfect cell, with the atoms held. Those are the states that were stable in r²SCAN or might become so, and the hybrid hasn't tested any other charge. The valence-band top is the perfect cell's highest level, moved by r²SCAN's step from its k-point to the true top, and the gap of 8.2 eV is DD-RSH-CAM's by our DFT code. DD-RSH-CAM's share of exact exchange falls from 100% at short range to 24% at long range, which is the inverse of the crystal's electronic permittivity, and is half way between at 0.3 Å.", "As the Fermi level rises through the gap, the defect's charge goes from +1 to 0, then −1. (+1/0) lies 7.34 eV above the valence-band top and 0.90 eV below the conduction-band bottom. (0/−1) lies 8.06 eV above the valence-band top and 0.18 eV below the conduction-band bottom.", "Counting from the valence-band top, the study from r²SCAN's energies, in HSE06's gap of 6.6 eV, has (+1/0) at 5.73 eV. That puts (+1/0) 0.84 eV below HSE06's conduction-band bottom. That study's energy at a charge of 0 isn't plain r²SCAN's, whose self-interaction tends to spread a carrier. The trapped electron's energy is taken from its orbital, as calculated in the same structure without that carrier.", "At a charge of +1, it has 6 O at 1.79 to 1.82 Å, where Al had 6 O at 1.88 to 1.91 Å. At a charge of 0, with one unpaired electron and 87% of the atoms' spin on one Sc, it has 6 O at 1.78 to 1.83 Å, where Al had 6 O at 1.88 to 1.91 Å. At a charge of −1, it has 5 O at 1.78 to 1.98 Å, where Al had 6 O at 1.88 to 1.91 Å (of which 1 O is now 2.41 Å away).", "At a charge of −1, DD-RSH-CAM leaves a force of 0.9 eV/Å, net of any in the perfect cell, on an atom, so that state might gain up to some tenths of an eV by relaxing. With self-interaction taken out, the study in r²SCAN traps an electron 0.84 eV from the conduction-band bottom, at a charge of 0. Methods can differ by half an eV or more on such a carrier, even on one structure.", "No starting structure put a second electron into the first one's distortion, so a state with two may lie lower than any here, which would deepen its level or add one.", "In the study in r²SCAN, the last electron at a charge of −1 is bound hardly more deeply, if at all, than one that traps itself in the perfect crystal, which gains 0.58 eV with its self-interaction avoided. So it may belong or pass to the host, and that charge may not be stable. In our tests on nine oxides of Zn, Cd or main-group metals, DD-RSH-CAM's gap was always wider than the measured one, by 0.7 eV on average. So this gap may be too wide, and levels may lie nearer one edge or both than is given."]}, "run_times": {"this_property": ["Our DFT code, r²SCAN DFPT permittivity and Born charges with their ground state (20 atoms, 72 k-points, further k-points of its own for the field's response): 7 s on 16 vCPUs (AMD EPYC).", "Our DFT code, RPA@r²SCAN dielectric matrix at one q-point with its ground state (20 atoms, 4 k-points, 774 empty bands, 150 eV screening cutoff): 13 s on 16 vCPUs (AMD EPYC).", "Our DFT code, DD-RSH-CAM single point (20 atoms, 36 k-points): 30 s on 16 vCPUs (AMD EPYC).", "Our DFT code, DD-RSH-CAM's screened stand-in single point with band energies (20 atoms, 36 k-points, bands at 4 k-points): 59 s on 16 vCPUs (AMD EPYC).", "Our DFT code, r²SCAN single point (20 atoms, 72 k-points): 7 s on 4 vCPUs (AMD EPYC).", "Our DFT code, HSE06 single point with band energies (20 atoms, 36 k-points, bands at 4 k-points): 47 s on 16 vCPUs (AMD EPYC).", "Our DFT code, r²SCAN single point with band energies (20 atoms, 96 k-points, bands at 4 k-points): 13 s on 4 vCPUs (AMD EPYC).", "Our DFT code, r²SCAN DFPT Γ-point phonons, permittivity and Born charges with their ground state (20 atoms, 72 k-points, further k-points of its own for the field's response): 28 s on 16 vCPUs (AMD EPYC).", "pydefect, finite-size charge corrections, 16 runs: 2 to 3 s each on 4 vCPUs, summing to 35 s.", "Its runs, timed or not, include those on the perfect crystal, and the semilocal search for the defect's structures."]}}